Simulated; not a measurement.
{"formula": "La2O2(O2)", "space_group": "C2/m", "property": "Bader charges", "method": {"name": "r²SCAN, with Bader's analysis of the density", "program": "our DFT code", "known_error": "In our tests on over 100 crystals, our DFT code's and VASP's mean charges of an element differed by 0.01 e in the median, and by about 0.3 e at most, in perchlorates, where our DFT code's match a calculation with all the electrons."}, "notes": ["Sites are numbered by element in the order of the structure's list, and are given only where an element's atoms differ by 0.05 e or more.", "A Bader charge is not an oxidation state: in a salt it's usually smaller, and in an alloy it also counts how the atoms share the space.", "Our own script averages the atoms' charges, and gives any maximum of the density on a bond between two like atoms of a non-metal or metalloid to those atoms.", "The remaining notes are on the crystal's structure and ground state.", "The gap in r²SCAN is typically 20 to 30% too narrow, by our tests."], "structure": {"cell": {"a": 6.811, "b": 4.126, "c": 6.683, "beta": 97.82}, "sites": [["La", "4i", 0.2008, 0, 0.2312], ["O", "4i", 0.1532, 0, 0.8614], ["O", "4i", 0.4271, 0, 0.5729]], "relaxed_in": "r²SCAN", "starting_structure": "a calculated one from the Open Quantum Materials Database"}, "values": {"mean_charges_e": {"La": 2.14, "O": -1.07}, "charges_of_unlike_sites_e": {"O1": -1.37, "O2": -0.77}, "mean_basin_volumes_Å3": {"La": 18.6, "O": 14.0}}, "ground_state": {"method": "r²SCAN", "program": "our DFT code", "energy_above_hull_meV_per_atom": 0, "magnetic_order": "none"}, "run_times": {"this_property": ["Our DFT code, r²SCAN single point with Bader charges (6 atoms, 432 k-points): 12 s on 4 vCPUs (AMD EPYC)."]}}